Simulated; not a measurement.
{"formula": "RbRaVS4", "space_group": "P2_1/m", "property": "spin–orbit splittings at the band edges", "method": {"name": "r²SCAN with spin–orbit coupling", "program": "dft", "known_error": "In our tests on 11 semiconductors with no atom heavier than tellurium, r²SCAN's split-off energies were typically 5% under the measured ones (in Carrier and Wei, arXiv:cond-mat/0403409), while its gaps are usually too narrow, and its spin splittings have had only one test against measurement (Sakano et al., arXiv:1205.3005)."}, "notes": ["The bands, and so the gap, were made self-consistent with spin–orbit coupling, with no atom moved.", "The crystal has an inversion, which with time reversal keeps every level twofold, so no band's spins are split.", "Coordinates of k are in the reciprocal axes of the conventional cell.", "The remaining notes are on the crystal's structure and ground state.", "Nearly all the compounds of Ra from which the hull is built are copies of like elements' compounds, so a missing competing phase is likelier than usual.", "The gap in r²SCAN+rVV10 is typically 20 to 30% too narrow, by our tests."], "structure": {"cell": {"a": 6.777, "b": 6.811, "c": 9.354, "beta": 108.96}, "sites": [["Rb", "2e", 0.1686, 0.25, 0.4115], ["Ra", "2e", 0.2804, 0.25, 0.9687], ["V", "2e", 0.6739, 0.25, 0.7796], ["S", "2e", 0.829, 0.25, 0.0247], ["S", "2e", 0.8935, 0.25, 0.66], ["S", "4f", 0.5239, 0.0009, 0.2757]], "relaxed_in": "r²SCAN+rVV10", "starting_structure": "a guess, made by putting other elements into another crystal's structure, with its cell estimated from like compounds, by learned potentials and a fit to DFT's volumes"}, "values": {"r²SCAN_gap_without_the_coupling_eV": 1.83, "r²SCAN_gap_with_the_coupling_eV": 1.83, "valence_top_at": "near k = (0.45, 0, 0.16)", "conduction_bottom_at": "near k = (0.06, 0, −0.06)", "valence_spin_splitting_meV": 0, "valence_spin_splitting_coefficient_α_eV_Å": 0, "conduction_spin_splitting_meV": 0, "conduction_spin_splitting_coefficient_α_eV_Å": 0}, "ground_state": {"method": "r²SCAN+rVV10", "program": "dft", "energy_above_hull_meV_per_atom": 0, "magnetic_order": "none"}, "notes_on_the_results": {"notes": ["Without the coupling, neither edge is a threefold level that lies clear of the other bands, so no split-off energy is given."]}, "run_times": {"this_property": ["r²SCAN single point, 2 runs (14 atoms): 24 s (24 k-points) and 80 s (96 k-points) on 4 vCPUs (Intel Xeon).", "r²SCAN single point with band energies, 2 runs (14 atoms, 24 k-points): 14 s (bands at 45 k-points) and 18 s (bands at 85 k-points) on 16 vCPUs (Intel Xeon).", "r²SCAN single point with band energies (14 atoms, 24 k-points, bands at 30 k-points): 44 s on 4 vCPUs (Intel Xeon).", "r²SCAN+SOC single point with band energies (14 atoms, 24 k-points, with a search for the band edges over many further k-points): 15 min on 16 vCPUs (Intel Xeon).", "Together these used 4.3 vCPU-hours."]}}